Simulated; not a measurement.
{"formula": "HfTa5Nb6", "space_group": "Immm", "property": "optical response and colour of a metal", "method": {"name": "r²SCAN", "program": "dft", "known_error": "In our tests on 21 metals, its reflectance near 633 nm missed the measured one by 4 percentage points in the median, but by 19 to 28 in copper, TiN and AuAl₂, and in an earlier test by 38 in VN."}, "notes": ["The spectrum is that of independent particles, without local fields or spin–orbit coupling. The free electrons' damping isn't calculated, but taken as 0.1 eV. The transitions between bands are smeared by 0.1 eV, and their lifetimes, which would smooth peaks and dips, are left out.", "A reflectance is a flat surface's at normal incidence, and the colour is that of its mirror reflection in daylight. They and ε are means over polarisations. The film is free-standing and has that mean ε, and the sunlight is AM1.5G. The sphere is far smaller than the wavelength, and a value for a range is a mean over photon energy. The dip is the lowest clear local minimum from 390 to 750 nm, and its place is only rough.", "The lowest plasmon is taken as the first energy at which ε₁ rises through zero with an ε₂ under 2, or under 5 if that zero is sharp. The strongest peak of energy loss can lie far higher. Over 8 eV ε₁ often grazes zero, so the plasmon can be many eV wide, and another zero could have counted. Its energy hasn't been tested against measurement."], "values": {"unscreened_plasma_energy_of_free_electrons_eV": 6.63, "least_unscreened_plasma_energy_over_polarisations_eV": 5.97, "polarisation_of_plasmon_and_onset": "along b", "lowest_plasmon_eV": 13.8, "interband_onset_eV": null, "reflectance_percent": {"450 nm": 46, "550 nm": 42, "633 nm": 57, "650 nm": 61}, "permittivity_at_633_nm": {"ε1": -5.6, "ε2": 9.4}, "dip_in_reflectance": {"wavelength_nm": 540, "reflectance_percent": 42}, "interband_ε2": {"0.5 eV": 95, "0.75 eV": 29, "1 eV": 17, "1.25 eV": 14, "1.5 eV": 12, "2 eV": 8.9, "3 eV": 17, "5 eV": 20}, "plasmonic_quality_−ε1/ε2_at_633_nm": 0.59, "colour_CIELAB": {"L*": 73, "a*": 10, "b*": -1, "C*": 10}, "sunlight_absorbed_by_an_opaque_piece_percent": 31, "daylight_through_a_10_nm_film_percent": 37, "width_of_hyperbolic_range_eV": 0.0, "absorption_of_a_small_sphere_in_water_um2_per_um3": {"400 to 700 nm": 17, "700 to 1350 nm": 3.5}, "mean_interband_ε2_from_800_to_2500_nm": 26}, "structure": {"cell": {"a": 4.7, "b": 6.668, "c": 14.047}, "sites": [["Hf", "2a", 0, 0, 0], ["Ta", "2d", 0.5, 0, 0.5], ["Ta", "4i", 0, 0, 0.3328], ["Ta", "4j", 0.5, 0, 0.1647], ["Nb", "4h", 0, 0.2386, 0.5], ["Nb", "8l", 0, 0.2545, 0.1708]], "relaxed_in": "r²SCAN", "starting_structure": "a calculated one from the Alexandria database"}, "ground_state": {"method": "r²SCAN", "program": "dft", "energy_above_hull_meV_per_atom": 35, "magnetic_order": "none"}, "notes_on_the_results": {"notes": ["The free electrons' plasma energy is 6.63 eV (6.0 along a, 7.3 along b and 6.6 along c). The plasmon is given for light polarised along b, where the crystal conducts best. That polarisation's ε₁ first rises through zero at 2.17 eV, but with an ε₂ of 11 that is too damped to count as a plasmon. The lowest zero that is sharp, or has little loss, is the plasmon at 13.80 eV.", "Up to 8 eV, the mean ε₂ of the transitions between bands has local peaks of 17 at 3.0 eV and 22 at 4.8 eV. For light polarised along b, the ε₂ of the transitions between bands is already over 1 at 0.3 eV, the lowest energy that is looked at, so no onset is given. A clear window, in which it stays under 1 just above the plasmon, is looked for only where the plasmon lies under 5 eV.", "At 633 nm, depending on the polarisation, it reflects 60% along a, 55% along b and 57% along c, a contrast of 5 points.", "Between 0.5 and 5 eV, a small sphere of it in water absorbs with its most prominent peak at 2.04 eV, where its cross-section for each volume is 23 μm² per μm³ and ε is −4.1 + 8.8i for the polarisation that absorbs most. The sphere's plasmon needs ε₁ near −3.5 and a small ε₂."]}, "run_times": {"this_property": ["r²SCAN single point with independent-particle optics (12 atoms, 243 k-points, 215 bands, k·p interpolation between the k-points): 3.6 min on 4 vCPUs (AMD EPYC)."]}}